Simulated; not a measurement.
{"formula": "InSb2Se", "space_group": "C2/m", "property": "one free layer's structure and bands, and the energy to peel it off the crystal", "method": {"name": "r²SCAN+rVV10, with HSE06 for the gap that is marked so", "program": "dft", "known_error": "In our tests its exfoliation energies lay within the wide scatter of measurements for three crystals and 35% under the one measurement for a fourth, the gaps of 11 monolayers were on average a fifth narrower than tunnelling spectra give on a substrate (which itself narrows them), and the ionisation energies of three dichalcogenides were within 0.15 eV of the usual values on a substrate, so that with the narrow gaps their affinities came out 0.4 to 0.6 eV too large, while wide-gap BN's ionisation energy was 1.5 eV too small. Those tests were all without HSE06."}, "notes": ["Here k is in the reciprocal vectors of the layer's cell.", "The layer's other figures leave out spin–orbit coupling.", "The layer was relaxed with about 14 Å of vacuum between its images, keeping its symmetry, and wasn't tested for distortions or unstable vibrations. Its cell is converged to about 0.3% by its stress, with any steps made between relaxations in fixed cells.", "The space group and the ground state are the bulk crystal's, as are the sizes of the errors in the later notes, though their warnings about the method hold for the layer too."], "caution": "Some of these results are doubtful; see the notes after them.", "structure": {"free_layer": {"layer_group_in_its_standard_setting": "c2/m11", "cell": {"a": 4.135, "b": 8.899, "gamma": 103.43}, "columns": ["element", "x", "y", "height_Å"], "atoms": [["In", 0.3136, 0.6271, -1.007], ["In", 0.6864, 0.3729, 1.007], ["Sb", 0.4498, 0.8996, -2.53], ["Sb", 0.0365, 0.073, -1.265], ["Sb", 0.9635, 0.927, 1.265], ["Sb", 0.5502, 0.1004, 2.53], ["Se", 0.7224, 0.4447, -1.603], ["Se", 0.2776, 0.5553, 1.603]], "relaxed_in": "r²SCAN+rVV10"}, "bulk_crystal": {"cell": {"a": 14.189, "b": 4.156, "c": 9.958, "beta": 121.7}, "sites": [["In", "4i", 0.1272, 0, 0.3783], ["Sb", "4i", 0.1038, 0, 0.8518], ["Sb", "4i", 0.3851, 0, 0.9432], ["Se", "4i", 0.3334, 0, 0.4295]], "relaxed_in": "r²SCAN+rVV10", "starting_structure": "a calculated one from the Alexandria database"}}, "values": {"exfoliation_energy_meV_per_Å2": 19.2, "exfoliation_energy_meV_per_atom": 86, "layer_band_gap_eV": 0.86, "layer_gap_is_direct": false, "layer_least_direct_gap_eV": 1.07, "layer_valence_top_at": "k = (0, 0.5)", "layer_conduction_bottom_at": "Γ", "layer_band_gap_hse06_eV": 1.21, "layer_band_gap_with_spin_orbit_eV": 0.8, "layer_ionisation_energy_eV": 4.67, "layer_electron_affinity_eV": 3.81, "layer_magnetic_order": "none", "layer_thickness_between_outermost_nuclei_Å": 5.06, "layer_strain_when_freed_percent": {"least": -0.5, "greatest": -0.2}, "layer_spacing_in_the_crystal_Å": 6.93, "shortest_contact_between_layers_Å": 3.6}, "ground_state": {"method": "r²SCAN+rVV10", "program": "dft", "energy_above_hull_meV_per_atom": 63, "magnetic_order": "none"}, "notes_on_the_results": {"notes": ["Where the edges lie is less sure than the gap, since other valleys may come close.", "In HSE06, by the DFT code, at the same positions and without spin–orbit coupling, the layer's gap is 1.21 eV, indirect by 0.12 eV. The crystal's gap in HSE06 is 0.21 eV.", "In the DFT code's r²SCAN+rVV10, the layer's gap is 0.80 eV with spin–orbit coupling and 0.86 eV without.", "The shortest contact between the crystal's layers is Sb–Sb, which may be partly a chemical bond, unlike those in the van der Waals crystals of our tests.", "The remaining notes are on the crystal's structure and ground state.", "The crystal's relaxation moved far from the starting structure.", "The crystal's relaxation began in space group P-1 with 8 atoms in the primitive cell, and ended within 0.03 Å of the higher symmetry of space group C2/m.", "The ground state's bands, in r²SCAN+rVV10, touch or overlap only slightly, and that functional can close a real gap."]}, "run_times": {"this_property": ["r²SCAN+rVV10 single point, 15 runs (8 atoms): from 14 s (91 k-points, cell with vacuum) to 41 s (910 k-points) on 16 vCPUs (AMD EPYC), summing to 8.1 min.", "r²SCAN+rVV10 single point, 2 runs (8 atoms, cell with vacuum): 10 s (24 k-points) and 16 s (32 k-points) on 4 vCPUs (AMD EPYC).", "r²SCAN+rVV10 relaxation in a fixed cell, 4 runs (8 atoms, 91 k-points, cell with vacuum): from 19 s (5 steps) to 30 s (7 steps) on 16 vCPUs (AMD EPYC), summing to 98 s.", "r²SCAN+rVV10 single point with band energies, 4 runs (8 atoms, 32 k-points, cell with vacuum): from 12 s (bands at 35 k-points) to 23 s (bands at 110 k-points) on 16 vCPUs (AMD EPYC), summing to 68 s.", "HSE06 single point with band energies (8 atoms, 20 k-points, bands at 3 k-points): 36 s on 32 vCPUs (AMD EPYC).", "HSE06 single point with band energies, 2 runs (8 atoms, 72 k-points): 29 s (bands at 9 k-points) and 34 s (bands at 7 k-points) on 16 vCPUs.", "r²SCAN+rVV10+SOC single point with band energies (8 atoms, 24 k-points, bands at 12 k-points, cell with vacuum): 15 s on 16 vCPUs (AMD EPYC).", "Together these used 3.6 vCPU-hours."]}}